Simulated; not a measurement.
{"reaction": "[Sn(C₂H₄NO₂)(OH)₃(H₂O)] ⇌ [Sn(C₂H₄NO₂)(OH)₄]⁻ + H⁺", "what": "Loss of a proton from Sn(IV) with 1 × glycinate, at a net charge of 0", "ligand": {"name": "glycinate", "as_a_neutral_molecule": "C₂H₅NO₂", "SMILES_without_its_movable_protons,_and_with_its_donors_numbered": "[NH2:1]CC([O-:2])=[O:3]"}, "about": "An equilibrium in water at 25 °C and infinite dilution, of the sort that decides what wet etches, cleans and polishes dissolve and keep in solution. A complex here has one central atom, and is given in its lowest form found, with whatever number of bound waters that has. Ions and ligands are crossed to fill series, so many of these species would really precipitate, polymerise or react further, or form too slowly to be seen, and none of that is considered.", "series": ["Loss of a proton from M(IV) with 1 × glycinate, at a net charge of 0", "Loss of a proton from Sn(IV) with 1 × L, at a net charge of 0", "Loss of a proton from Sn(IV) with n × glycinate, at a net charge of 0", "Loss of a proton from Sn(IV) with 1 × glycinate, at a net charge of q"], "method": {"solvent": "There are two models of the water, both inside a continuum. The fuller one gives each solute 12 explicit outer waters, beyond any that are bound to its centre. The other has no outer waters. The continuum has no hydrogen bonds, and hydrates small or highly charged ions too weakly, so without outer waters a reaction that neutralises charge is often too favourable by many powers of ten.", "structures": "The learned potential OrbMol-v2, with a cheap continuum and corrections from DFT, searched the number of bound waters, the donors, the protons' places, the shape and the conformation. The lowest forms were then relaxed in B3LYP-D4 by PySCF, in C-PCM water with SMD's radii, with def2-SVP on H to F, def2-TZVP on heavier atoms (less the main groups' f functions), and diffuse functions on N, chalcogens and halogens. They were ranked by their free energy in ωB97M-V, the main method, less 8 kJ/mol for each bound water, which is our estimate of its gain from outer waters. The lowest was given outer waters, as were any close second and any likely form with one or two more bound waters, which may last only among outer ones. The lowest of those was then taken, by that method and the potential's vibrations, or by DFT's own where those were in doubt. It's used in every method. The model with no outer waters uses the form from which that cluster was begun, which needn't be its own lowest. Except under its clusters, a species is described below as it is with no outer waters.", "outer_waters": "The learned potential searched about 250 arrangements of the outer waters on that form, and B3LYP-D4 relaxed the whole of the likeliest cluster in which the solute keeps its protons and ligands. Its vibrations are from one-sided differences of DFT's forces, less the potential's estimate of their anharmonic error. A solute X has the chemical potential of X(H₂O)₁₂, less that of (H₂O)₁₂ at a twelfth of the liquid's concentration. One minimum so stands for the liquid's many arrangements. Bound waters may come off as it relaxes, which leaves more than 12 outer ones, and those further ones are subtracted at water's own chemical potential. The solute's conformation isn't searched again among the waters, so it may keep an inner hydrogen bond that they would really open. A free ligand, or an ion with only water's ligands, usually has the mean of two or three independent searches. Any CCSD(T) value with outer waters is ωB97M-V's, plus what CCSD(T) changes in the reaction without them, in which each proton is for this counted as H₃O⁺ less H₂O. There is none if a species has another form among the waters.", "free_energies": "All methods share the terms for nuclear motion: a rigid rotor with B3LYP-D4's unscaled harmonic vibrations, from differences of its forces, with Grimme's free-rotor entropy for modes under about 100 cm⁻¹. Small imaginary wavenumbers, which waters' nearly free turns often give, count as real. The terms include the spin's multiplicity and the symmetry number, which for a complex and its clusters is that of its donors on the nearest ideal polyhedron, halved if it's chiral and its ligand isn't. A linear complex has the whole molecule's, if that is larger. Other forms, conformers and orbital degeneracy aren't counted. Solutes are at 1 mol/L, and water is the pure liquid.", "energies": "Final energies are single points by PySCF, in the def2-TZVPD basis with density fitting, in SMD's continuum of water at 25 °C, with SMD18's radii for Br and I and at least 2 Å for each metal. Elements past Kr have def2's scalar-relativistic core potentials, and there is no other relativity, no spin–orbit coupling and no counterpoise correction. The second continuum is C-PCM, with 1.2 times the van der Waals radii (1.32 Å for H, and at least 2.4 Å for metals) and no surface tensions. The values in a vacuum are on the same structures. There most ions with two or more negative charges don't bind their last electrons, which only the basis holds in. CCSD(T) is a composite estimate of its basis limit in a vacuum, with ωB97M-V's solvation energy added: Hartree–Fock in quadruple zeta, MP2's correlation extrapolated from triple and quadruple zeta (both by PySCF), and Psi4's DLPNO-CCSD(T) less its local MP2 in triple zeta, with its normal cut-offs, but for a tight one on pairs and looser ones on triples. The bases are jun-cc-pV(n+d)Z for H, B to F and Al to Cl, cc-pwCVnZ for the d block, and aug-cc-pwCVnZ less its highest diffuse shell for the heavier p block, with core potentials from Cu on. The d block's outer cores and the heavier p block's d shells are correlated, and other cores are frozen. On 14 small reactions of ours, the local approximation was 0.014 eV (0.6% of their mean size) from canonical CCSD(T) on average, and at most 0.04 eV (3%), and bound every complex a little too weakly.", "water": "With outer waters, a water molecule's chemical potential is the step from (H₂O)₁₂ to (H₂O)₁₃, by the means of about 16 searches of each. Without them, it's that of one molecule in the continuum, at 55.34 mol/L.", "protons": "With outer waters, the proton's chemical potential is calculated, as the step from (H₂O)₁₂ to H⁺(H₂O)₁₂. Without them it isn't calculated: its hydration free energy is −1112.5 kJ/mol, which Tissandier and colleagues derived from measurements (as given by Kelly, Cramer and Truhlar, J. Phys. Chem. B 111, 408).", "properties": "Charges, spins and Wiberg's bond orders are of ωB97M-V's orbitals in SMD, in intrinsic atomic orbitals that are built on the free atoms' Hartree–Fock orbitals. The frontier levels are that calculation's too, where the lowest empty one is often a diffuse state, and the dipole is about the centre of mass.", "tests": "Of 464 species that were searched again with twice the starts, 13 came out over 14 kJ/mol lower with outer waters, which is 2.5 powers of ten in a constant, and 13 as much higher. The largest fall was 25 kJ/mol. Of 925 searches of outer waters on ions that had several, 1 ended over 25 kJ/mol above their middle one, or the lower of two. Such a stray is left out, but wouldn't be noticed in a complex with a ligand, which nearly always has only one. In 189 reactions with no outer waters, ωB97M-V/def2-QZVPPD was 2.9 kJ/mol from the main method on average (4.2% of their free energies' mean size). In 189 reactions with no outer waters, ωB97M-V by Psi4 was 0.9 kJ/mol from the main method on average (1.3% of their free energies' mean size).", "runs": "The runs below include those on rival forms, whose warnings needn't apply to the forms that are used."}, "results": [{"model": "with 12 outer waters", "equation": "[Sn(C₂H₄NO₂)(OH)₃(H₂O)] ⇌ [Sn(C₂H₄NO₂)(OH)₄]⁻ + H⁺", "known_error": "Against 183 pKa values of complexes and oxoacids that were measured, or follow from measured constants, ωB97M-V's values with 12 outer waters were 1.6 powers of ten off on average (26% of their mean size), with a mean error of −0.3. The other methods' average misses were: PBE0-D3(BJ) 2.2, r²SCAN-D4 2.6, CCSD(T) 2.1 (on 81). Between like-charged cases that differ only in the ion or the ligand, the 1548 changes were off by 55% of their measured mean size, and 90% of the 1221 of a power of ten or more had the right sign. Within one oxidation state, the 563 changes were off by 80% of their measured mean size, and 85% of the 362 of a power of ten or more had the right sign. The check of ωB97M-V, whose marks were 2 powers of ten, 50% and 85%, was missed. For the 50 with this case's charges, the mean error was −1.0, with a standard deviation of 2.2. For the 2 with this ion, the mean error was −1.9. Too few have this ligand to give an error for those.", "scatter": "Independent searches of one solute's outer waters scatter by about 6 kJ/mol, which here is a standard deviation of about 1.4 in the value.", "pKa": {"ωB97M-V": 3.9, "PBE0-D3(BJ)": 4.0, "r²SCAN-D4": 3.4, "CCSD(T)": 4.4}, "agreement": "The 4 methods agree in sign, and span 1.0, or 26% of ωB97M-V's value. They share the structures and the model of the water, whose errors aren't in that spread."}, {"model": "with no outer waters", "equation": "[Sn(C₂H₄NO₂)(OH)₃(H₂O)] ⇌ [Sn(C₂H₄NO₂)(OH)₄]⁻ + H⁺", "known_error": "Against 184 pKa values of complexes and oxoacids that were measured, or follow from measured constants, ωB97M-V's values with no outer waters were 3.7 powers of ten off on average (61% of their mean size), with a mean error of −1.6. The other methods' average misses were: PBE0-D3(BJ) 3.7, r²SCAN-D4 3.6, LC-ωPBE-D3(BJ) 3.8, CCSD(T) 4.3 (on 98). Between like-charged cases that differ only in the ion or the ligand, the 1583 changes were off by 91% of their measured mean size, and 87% of the 1256 of a power of ten or more had the right sign. Within one oxidation state, the 564 changes were off by 118% of their measured mean size, and 85% of the 363 of a power of ten or more had the right sign. The check of ωB97M-V, whose marks were 2 powers of ten, 50% and 85%, was missed. For the 51 with this case's charges, the mean error was −1.4, with a standard deviation of 3.9. For the 2 with this ion, the mean error was −1.9. Too few have this ligand to give an error for those.", "pKa": {"ωB97M-V": 3.5, "PBE0-D3(BJ)": 6.5, "r²SCAN-D4": 5.0, "LC-ωPBE-D3(BJ)": 6.3, "CCSD(T)": 5.6}, "agreement": "The 5 methods agree in sign, and span 3.0, or 86% of ωB97M-V's value. They share the structures and the model of the water, whose errors aren't in that spread.", "in_another_continuum": {"ωB97M-V in C-PCM": 3.7}}], "free_energy's_parts_kJ_per_mol": {"ωB97M-V energy in a vacuum": 1311.2, "ωB97M-V SMD solvation": -132.7, "the protons' cited hydration": -1112.5, "B3LYP-D4 nuclear motion, with spin and symmetry": -45.9, "total with no outer waters": 20.0, "ωB97M-V change to the model with outer waters": 2.5, "total with 12 outer waters": 22.5}, "species": [{"species": "[Sn(C₂H₄NO₂)(OH)₃(H₂O)]", "spin": "singlet", "coordination_number": 6, "shape": "distorted octahedral", "opposite_each_other": ["H₂O and OH", "OH and amine N of C₂H₄NO₂", "OH and carboxyl O of C₂H₄NO₂"], "bonds_to_the_centre": [{"donor": "carboxyl O of C₂H₄NO₂", "B3LYP-D4_lengths_Å": [2.133], "ωB97M-V_bond_orders": [0.41]}, {"donor": "amine N of C₂H₄NO₂", "B3LYP-D4_lengths_Å": [2.237], "ωB97M-V_bond_orders": [0.39]}, {"donor": "OH", "B3LYP-D4_lengths_Å": [2.016, 2.022, 2.024], "ωB97M-V_bond_orders": [0.63, 0.61, 0.6]}, {"donor": "H₂O", "B3LYP-D4_lengths_Å": [2.323], "ωB97M-V_bond_orders": [0.25]}], "ωB97M-V_charges_e": {"Sn": 1.94, "C₂H₄NO₂": -0.41, "OH, on average": -0.57, "H₂O": 0.17}, "most_positive_proton": {"on": "O", "ωB97M-V_charge_e": 0.441, "B3LYP-D4_bond_length_Å": 0.973}, "ωB97M-V_levels_eV": {"highest filled": -10.376, "lowest empty": 0.302}, "ωB97M-V_dipole_D": 12.96, "ωB97M-V_SMD_solvation_energy_kJ_per_mol": -194.7, "CCSD_T1_diagnostic": 0.015, "B3LYP-D4_zero_point_energy_kJ_per_mol": 350.5, "symmetry_number": 0.5, "searched": {"relaxations by the learned potential": 176, "constitutions ranked by DFT": 17, "forms that DFT began to relax": 9}, "other_forms": [{"form": "[Sn(C₂H₄NO₂)(OH)₃]", "spin": "singlet", "shape": "trigonal bipyramidal", "donors": {"amine N of C₂H₄NO₂": 1, "carboxyl O of C₂H₄NO₂": 1, "OH": 3}, "free_energy_above_it_with_no_outer_waters_kJ_per_mol": {"ωB97M-V": 20.2, "PBE0-D3(BJ)": 14.1, "r²SCAN-D4": 21.1, "LC-ωPBE-D3(BJ)": 16.5}}], "B3LYP-D4_harmonic_wavenumbers_cm⁻¹": "37 69 88 96 107 125 136 155 162 170 181 183 200 204 250 279 298 456 473 528 540 543 556 583 613 664 734 816 846 853 918 947 1075 1124 1168 1318 1343 1364 1423 1570 1574 1679 3091 3156 3474 3541 3725 3783 3788 3791 3803", "B3LYP-D4_atoms_Å": "Sn 0.000 0.000 0.000; N -0.612 1.810 -1.163; C 0.308 2.046 -2.292; C 1.141 0.813 -2.642; O 1.135 -0.169 -1.798; O 1.799 0.807 -3.683; H -1.569 1.662 -1.497; H -0.641 2.620 -0.537; H -0.240 2.365 -3.189; H 1.017 2.843 -2.024; O 0.532 -1.858 0.574; O -1.563 0.386 1.227; O -1.585 -0.965 -1.398; O 1.530 0.974 0.895; H -1.650 -0.307 1.900; H -2.317 -1.399 -0.927; H 1.344 1.122 1.835; H -0.111 -2.518 0.269; H -1.233 -1.628 -2.018", "its_clusters_with_outer_waters": [{"hydrogen_bonds_given_to_the_outer_waters": 7, "hydrogen_bonds_taken_from_them": 7, "ωB97M-V_charge_on_them_e": -0.06, "B3LYP-D4_bonds_to_the_centre_Å": {"carboxyl O of C₂H₄NO₂": [2.141], "amine N of C₂H₄NO₂": [2.21], "OH": [2.033, 2.048, 2.051], "H₂O": [2.204]}, "ωB97M-V_chemical_potential_less_that_with_no_outer_waters_kJ_per_mol": -19.6}], "the_first_cluster's_B3LYP-D4_atoms_Å": "Sn 0.000 0.000 0.000; N -0.435 1.998 -0.837; C 0.255 2.199 -2.123; C 1.314 1.139 -2.425; O 1.371 0.106 -1.641; O 2.051 1.283 -3.401; H -1.460 2.106 -0.954; H -0.119 2.688 -0.139; H -0.474 2.156 -2.945; H 0.741 3.184 -2.156; O 0.298 -1.958 0.460; O -1.592 0.204 1.277; O -1.381 -0.602 -1.610; O 1.505 0.730 1.182; H -1.541 -0.486 1.964; H -2.321 -0.631 -1.278; H 1.335 0.531 2.131; H 1.222 -2.271 0.313; H -1.170 -1.484 -2.057; O 3.890 -0.365 0.620; H 4.235 0.087 -0.165; H 3.019 0.083 0.815; O 2.893 -2.801 -0.005; H 3.361 -1.955 0.229; H 3.284 -3.491 0.550; O -0.754 -2.904 -2.720; H 0.233 -2.840 -2.706; H -0.983 -3.461 -1.943; O -1.102 2.213 3.120; H -0.441 1.674 3.600; H -1.381 1.592 2.404; O 0.871 3.416 1.484; H 0.135 3.187 2.094; H 1.303 2.539 1.363; O -0.581 -1.974 3.029; H -0.183 -2.158 2.140; H -0.729 -2.834 3.450; O -3.296 2.156 -1.394; H -3.625 1.290 -1.078; H -3.792 2.812 -0.882; O -3.712 -0.428 -0.296; H -3.949 -1.377 -0.151; H -3.079 -0.204 0.433; O 0.808 0.222 3.866; H 0.344 -0.637 3.712; H 1.469 0.050 4.552; O -1.437 -3.864 -0.206; H -0.788 -3.166 0.099; H -1.151 -4.693 0.205; O -4.058 -3.115 0.134; H -3.126 -3.428 0.016; H -4.568 -3.575 -0.549; O 1.969 -2.441 -2.622; H 2.346 -2.783 -1.784; H 1.832 -1.493 -2.413"}, {"species": "[Sn(C₂H₄NO₂)(OH)₄]⁻", "spin": "singlet", "coordination_number": 6, "shape": "octahedral", "opposite_each_other": ["OH and OH", "OH and amine N of C₂H₄NO₂", "OH and carboxyl O of C₂H₄NO₂"], "bonds_to_the_centre": [{"donor": "carboxyl O of C₂H₄NO₂", "B3LYP-D4_lengths_Å": [2.191], "ωB97M-V_bond_orders": [0.35]}, {"donor": "amine N of C₂H₄NO₂", "B3LYP-D4_lengths_Å": [2.274], "ωB97M-V_bond_orders": [0.35]}, {"donor": "OH", "B3LYP-D4_lengths_Å": [2.045, 2.054, 2.057, 2.058], "ωB97M-V_bond_orders": [0.57, 0.55, 0.56, 0.55]}], "ωB97M-V_charges_e": {"Sn": 1.91, "C₂H₄NO₂": -0.49, "OH, on average": -0.61}, "most_positive_proton": {"on": "O", "ωB97M-V_charge_e": 0.383, "B3LYP-D4_bond_length_Å": 0.97}, "ωB97M-V_levels_eV": {"highest filled": -10.14, "lowest empty": 0.515}, "ωB97M-V_dipole_D": 9.79, "ωB97M-V_SMD_solvation_energy_kJ_per_mol": -327.4, "CCSD_T1_diagnostic": 0.0154, "B3LYP-D4_zero_point_energy_kJ_per_mol": 318.3, "symmetry_number": 1, "searched": {"relaxations by the learned potential": 176, "constitutions ranked by DFT": 15, "forms that DFT began to relax": 9}, "B3LYP-D4_harmonic_wavenumbers_cm⁻¹": "55 87 101 125 137 142 168 180 182 190 194 211 214 229 230 275 429 468 503 517 520 528 582 637 728 795 801 822 830 915 946 1077 1095 1164 1315 1351 1383 1430 1579 1650 3084 3145 3480 3550 3792 3793 3797 3799", "B3LYP-D4_atoms_Å": "Sn 0.000 0.000 0.000; N -2.085 0.825 0.378; C -2.033 2.028 1.225; C -0.751 2.107 2.057; O -0.694 2.925 2.985; O 0.221 1.332 1.725; H -2.627 0.084 0.831; H -2.546 1.024 -0.513; H -2.897 2.082 1.902; H -2.050 2.922 0.585; O 1.952 -0.586 0.174; O -0.592 -0.982 -1.705; O 0.395 1.693 -1.101; O -0.593 -1.502 1.274; H 2.519 -0.004 -0.354; H -0.810 -1.903 -1.496; H 0.419 1.470 -2.044; H 0.130 -2.133 1.411", "its_clusters_with_outer_waters": [{"hydrogen_bonds_given_to_the_outer_waters": 4, "hydrogen_bonds_taken_from_them": 10, "ωB97M-V_charge_on_them_e": -0.55, "B3LYP-D4_bonds_to_the_centre_Å": {"carboxyl O of C₂H₄NO₂": [2.154], "amine N of C₂H₄NO₂": [2.229], "OH": [2.059, 2.065, 2.067, 2.077]}, "ωB97M-V_chemical_potential_less_that_with_no_outer_waters_kJ_per_mol": -24.1}], "the_first_cluster's_B3LYP-D4_atoms_Å": "Sn 0.000 0.000 0.000; N -1.802 1.033 0.809; C -1.587 1.514 2.185; C -0.118 1.488 2.593; O 0.245 2.108 3.608; O 0.691 0.800 1.876; H -2.634 0.427 0.736; H -1.984 1.828 0.183; H -2.119 0.862 2.892; H -1.969 2.535 2.308; O 1.918 -0.710 -0.243; O -0.806 -0.597 -1.807; O 0.467 1.816 -0.893; O -0.650 -1.704 0.968; H 2.083 -0.826 -1.201; H -1.208 -1.477 -1.717; H 1.047 1.688 -1.659; H 0.090 -2.338 1.067; O -2.856 -2.837 -0.053; H -1.998 -2.464 0.289; H -2.638 -3.239 -0.906; O -1.110 4.976 0.993; H -1.100 5.918 0.763; H -0.173 4.662 0.851; O 3.784 0.845 0.999; H 3.108 0.301 0.514; H 4.367 1.194 0.308; O -1.771 3.318 -1.240; H -0.901 2.845 -1.230; H -1.695 3.967 -0.508; O 2.844 2.925 2.623; H 3.161 2.158 2.089; H 2.067 2.585 3.112; O 1.330 3.973 0.503; H 1.866 3.663 1.269; H 1.069 3.148 0.018; O 1.892 -3.080 1.068; H 1.977 -3.805 0.431; H 2.035 -2.254 0.536; O -3.011 0.958 -2.347; H -2.766 1.835 -1.993; H -2.192 0.416 -2.220; O 1.584 -0.887 -3.150; H 1.666 -1.778 -3.522; H 0.657 -0.835 -2.810; O -4.216 -0.412 -0.177; H -3.896 0.056 -0.981; H -3.777 -1.294 -0.205; O -2.037 -1.730 3.301; H -1.524 -1.699 2.453; H -2.711 -2.409 3.152; O -1.005 4.655 3.815; H -1.100 4.823 2.853; H -0.595 3.766 3.851"}], "run_times": ["a search by a learned potential (OrbMol-v2, with a cheap continuum), with single points and forces by B3LYP-D4 in C-PCM water in PySCF, 2 runs (21 to 22 atoms): 426 to 632 s each on 8 vCPUs (AMD EPYC).", "relaxation of the likeliest forms by B3LYP-D4 in C-PCM water, in PySCF, 2 runs (21 to 22 atoms): 536 to 863 s each on 8 vCPUs (AMD EPYC).", "a search by a learned potential (OrbMol-v2, with a cheap continuum), with single points by B3LYP-D4 in C-PCM water in PySCF (3 atoms): 18 s on 8 vCPUs (AMD EPYC).", "relaxation of the likeliest forms by B3LYP-D4 in C-PCM water, in PySCF (3 atoms): 17 s on 4 vCPUs (AMD EPYC).", "vibrations by B3LYP-D4 in C-PCM water, in PySCF (3 atoms): 5 s on 4 vCPUs (AMD EPYC).", "def2-TZVPD single points in PySCF, in four functionals in SMD water, and in ωB97M-V also in C-PCM and a vacuum, 9 runs (3 to 22 atoms): 11 to 857 s each on 4 vCPUs (AMD EPYC, Intel Xeon).", "vibrations by B3LYP-D4 in C-PCM water, in PySCF, 3 runs (16 to 19 atoms): 252 to 373 s each on 16 vCPUs (AMD EPYC).", "a search of outer waters by a learned potential (OrbMol-v2, with a cheap continuum), 2 runs (54 to 55 atoms): 775 to 848 s each on 32 vCPUs (AMD EPYC, Intel Xeon).", "relaxation with outer waters by B3LYP-D4 in C-PCM water, in PySCF, 2 runs (54 to 55 atoms): 708 to 1,222 s each on 16 vCPUs (AMD EPYC).", "vibrations with outer waters by B3LYP-D4 in C-PCM water, in PySCF, 4 runs (54 to 55 atoms): 2,205 to 3,047 s each on 32 vCPUs (AMD EPYC).", "def2-TZVPD single points in PySCF, in three functionals in SMD water, 2 runs (54 to 55 atoms): 721 to 807 s each on 32 vCPUs (Intel Xeon)."]}